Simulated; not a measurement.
{"formula": "Na3Er2SbTe6", "space_group": "C2/m", "property": "relaxed structure and formation energy", "method": {"name": "r²SCAN+rVV10", "program": "our DFT code"}, "notes": ["A learned potential took the relaxation's first steps, and DFT finished it. No distortion of lower symmetry was looked for, except any that an order of spins or orbitals brings, so the crystal may be unstable against one.", "The values with spin–orbit coupling rest on a further run, with no atom moved. All the others leave it out. In our tests on six compounds, our DFT code and VASP differed by 0.01 eV per atom on average in the coupling's effect on the formation energy.", "The hull is built from a list of measured and predicted phases of these elements, in the same method. Most of those were relaxed by a learned potential and then loosely by DFT, which in a few left the potential's cell as it was.", "A label such as Na1 counts that element's sites, in the structure's order.", "The formation energy is relative to bcc Na, hcp Er (taken without spin, though weak 5d moments would lower that metal by about 20 meV per atom in r²SCAN with 4f frozen), rhombohedral Sb and trigonal Te.", "Our list of phases has no other structure of this formula, so none was compared.", "Er is calculated as trivalent, with its 4f electrons held in the core, so their moment and levels are left out. Its PAW file is pslibrary's, regenerated with an added f projector that was set by agreement with VASP.", "Holding 4f in the core leaves false steps in formation energy from one lanthanide to the next. The energy above the hull mostly cancels these steps. A frozen 4f shell overstates the lanthanides' contraction. In our r²SCAN tests against measured cells, insulators' volumes were typically 2% too large with Pr or Nd and 1 to 2% too small with Dy to Tm, against 0.5% too large with Y, La or Lu.", "The gap in r²SCAN+rVV10 is usually too narrow, but the 4f levels that are left out, above all Pr's and Tb's, can really lie inside a wide gap, and make the real one narrower still.", "With spin–orbit coupling a gap in r²SCAN+rVV10 is usually too narrow, so it needn't be nearer the real one than the gap without.", "Its values with spin–orbit coupling are our DFT code's without it, plus the changes that VASP finds in r²SCAN, since our DFT code can't add it with our PAW files that hold 4f electrons in the core."], "values": {"formation_energy_eV_per_atom": -1.208, "energy_above_hull_meV_per_atom": 4, "band_gap_eV": 2.03, "gap_is_direct": false, "least_direct_gap_eV": 2.12, "density_g_per_cm3": 5.81, "volume_Å3_per_atom": 30.76, "magnetic_order_without_4f_moments": "none", "formation_energy_with_spin_orbit_eV_per_atom": -1.194, "band_gap_with_spin_orbit_eV": 1.9, "least_direct_gap_with_spin_orbit_eV": 1.95, "dimensions_of_bonding": 3, "is_polar": false, "nearest_neighbours_Å": {"Er–Te": 3.06, "Sb–Te": 3.06, "Na–Te": 3.19}, "neighbours": {"Na1": "6 Te at 3.21 Å [NaTe₆ octahedron, angles 86 to 94°]", "Na2": "6 Te (2 at 3.19, 2 at 3.21 and 2 at 3.24 Å) [NaTe₆ octahedron, angles 85 to 96°]", "Er": "6 Te at 3.06 Å [ErTe₆ octahedron]", "Sb": "6 Te at 3.06 Å [SbTe₆ octahedron]", "Te1": "2 Er at 3.06 Å, 1 Sb at 3.06 Å and 3 Na (2 at 3.19 and 1 at 3.21 Å)", "Te2": "2 Er at 3.06 Å, 1 Sb at 3.06 Å and 3 Na (2 at 3.21 and 1 at 3.24 Å)"}, "lowest_mixture_of_other_formulas": [{"formula": "NaErTe2", "space_group": "R-3m", "share_of_atoms": 0.667, "formation_energy_eV_per_atom": -1.552, "structure_is_by_analogy": true}, {"formula": "NaSbTe2", "space_group": "R-3m", "share_of_atoms": 0.333, "formation_energy_eV_per_atom": -0.532, "structure_is_from": "the Materials Project"}], "energy_above_that_mixture_meV_per_atom": 4}, "structure": {"cell": {"a": 7.586, "b": 13.136, "c": 7.827, "beta": 108.83}, "sites": [["Na", "2a", 0, 0, 0], ["Na", "4g", 0, 0.3371, 0], ["Er", "4h", 0, 0.1671, 0.5], ["Sb", "2d", 0, 0.5, 0.5], ["Te", "4i", 0.2429, 0, 0.7312], ["Te", "8j", 0.2446, 0.3332, 0.7329]], "relaxed_in": "r²SCAN+rVV10", "before_relaxation": {"source": "a calculated one from the Alexandria database", "space_group": "C2/m", "cell": {"a": 7.66, "b": 13.269, "c": 7.973, "beta": 108.68}, "sites": [["Na", "2a", 0, 0, 0], ["Na", "4g", 0, 0.3375, 0], ["Er", "4h", 0, 0.1672, 0.5], ["Sb", "2d", 0, 0.5, 0.5], ["Te", "4i", 0.242, 0, 0.7278], ["Te", "8j", 0.2435, 0.3332, 0.7296]]}}, "notes_on_the_results": {"notes": ["Through its 6 Te, each Na shares edges with 6 Na, 4 Er and 2 Sb, and corners with 4 Er and 2 Sb. Through its 6 Te, Er shares edges with 6 Na, 3 Er and 3 Sb, and corners with 6 Na. Through its 6 Te, Sb shares edges with 6 Na and 6 Er, and corners with 6 Na.", "No moments survive from a start with parallel spins.", "The band gap is indirect, from a point near k = (0.19, 0.24, 0.15) to a point near k = (0.45, 0.63, −0.48). The least direct gap lies at a point near k = (0.23, 0, 0.33). Here k is in the reciprocal axes of the conventional cell.", "In VASP's r²SCAN, the gap with spin–orbit coupling is 1.92 eV, against 2.05 eV without it. Its band edges weren't searched for again with spin–orbit coupling, so its gap with that may be too wide."], "on_the_method": {"known_error": "On compounds with a large volume per atom in our tests, it missed measured formation enthalpies by 0.06 eV per atom and volumes by 1.7% on average. Its competing phases and elements may have used any of our builds. Put on one zero, their energies agreed within 0.13 meV per atom in nine of ten, but about one magnetic run in fifty ended in another state."}}, "run_times": {"relaxation_and_ground_state": ["The learned potential PET-OMat, first guess at the structure, which DFT may not use (12 atoms): 12 s on 4 vCPUs (AMD EPYC).", "Our DFT code, r²SCAN+rVV10 single point (12 atoms, 3×3×3 k-mesh, spin-polarised): 19 s on 4 vCPUs (Intel Xeon).", "Our DFT code, r²SCAN+rVV10 single point (12 atoms, 96 k-points): 17 s on 16 vCPUs (Intel Xeon).", "Our DFT code, r²SCAN+rVV10 relaxation (12 atoms, 3×3×3 k-mesh, 5 steps): 20 s on 16 vCPUs (Intel Xeon).", "Our DFT code, r²SCAN+rVV10 single point with band energies, 3 runs (12 atoms, 3×3×3 k-mesh): from 14 s (bands at 73 k-points) to 24 s (bands at 56 k-points) on 16 vCPUs (Intel Xeon), summing to 57 s."]}}